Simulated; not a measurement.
{"formula": "ZnAl2S4", "space_group": "I-42m", "property": "elastic stiffness", "method": {"name": "r²SCAN, from the stresses under strains of about 1% with the atoms relaxed, at 0 K", "program": "dft", "known_error": "In our tests of r²SCAN on semiconductors and insulators without moments, the bulk modulus was typically 6% from the measured one (167 crystals), and the shear modulus 4%, mostly too high (57)."}, "notes": ["The constants are the independent ones, in Voigt's notation, with x along a and y in the plane of a and b.", "The first three moduli are a polycrystal's, as Hill's means of Reuss's and Voigt's bounds, and they give the sound speeds and the Debye temperature. The hydrostatic bulk modulus is a single crystal's, in the limit of zero pressure. The minimum conductivity is Cahill's estimate of what vibrations alone would carry in the same solid fully disordered, at high temperature, and isn't the crystal's.", "An elastically stable crystal can still have unstable vibrations.", "The remaining notes are on the crystal's structure and ground state.", "The gap in r²SCAN is typically 20 to 30% too narrow, by our tests."], "structure": {"cell": {"a": 5.182, "c": 10.794}, "sites": [["Zn", "2a", 0, 0, 0], ["Al", "4d", 0, 0.5, 0.25], ["S", "8i", 0.2416, 0.2416, 0.374]], "relaxed_in": "r²SCAN", "starting_structure": "a calculated one from the Alexandria database"}, "values": {"bulk_modulus_GPa": 53.2, "shear_modulus_GPa": 31.4, "young_modulus_GPa": 78.7, "poisson_ratio": 0.25, "elastically_stable": true, "elastic_constants_GPa": {"C11": 80.8, "C12": 51.4, "C13": 35.2, "C33": 76.5, "C44": 39.0, "C66": 57.4}, "density_g_per_cm3": 2.84, "hydrostatic_bulk_modulus_GPa": 52.9, "bulk_modulus_bounds_GPa": [52.9, 53.5], "shear_modulus_bounds_GPa": [28.0, 34.8], "universal_anisotropy_index": 1.2, "bulk_over_shear_modulus": 1.7, "young_moduli_along_x_y_z_GPa": [45.4, 45.4, 57.8], "linear_compressibilities_along_x_y_z_per_TPa": [5.41, 5.41, 8.09], "longitudinal_sound_speed_km_per_s": 5.79, "transverse_sound_speed_km_per_s": 3.33, "mean_sound_speed_km_per_s": 3.69, "debye_temperature_K": 401, "minimum_lattice_thermal_conductivity_W_per_m_K": 0.92}, "measured": ["Measured on ZnAl2S4 (wurtzite, P63mc): density 2.727 g/cm³ (prepared at 1100 C, X-ray diffraction).", "Measured on ZnAl2S4 (β', P63mc): density 2.63 g/cm³ (298 K).", "Measured on ZnAl2S4 (wurtzite, P63mc): density 2.65 g/cm³ (experimental density)."], "ground_state": {"method": "r²SCAN", "program": "dft", "energy_above_hull_meV_per_atom": 15, "magnetic_order": "none"}, "notes_on_the_results": {"notes": ["The remaining notes are on the crystal's structure and ground state.", "The crystal lies 15 meV per atom above another structure of this formula, a measured one (COD 2310489) in space group Fd-3m."]}, "run_times": {"this_property": ["r²SCAN relaxation in a fixed cell for the elastic constants, 2 runs (7 atoms, 147 k-points, 5 steps): 14 s each on 16 vCPUs (Intel Xeon).", "r²SCAN relaxation in a fixed cell for the elastic constants, 3 runs (7 atoms, 147 k-points): from 12 s (1 step) to 20 s (5 steps) on 4 vCPUs (Intel Xeon), summing to 50 s.", "Together these used 11 vCPU-minutes."]}}